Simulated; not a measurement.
{"formula": "CuNiF5", "space_group": "P-1", "property": "surface energy and work function", "of": {"face": "(0 0 1)", "termination": "half a plane of NiF, with F at 0.89 Å beneath it as cut"}, "method": {"name": "r²SCAN on a slab", "program": "dft", "known_error": "In our r²SCAN tests on four faces of Fe and Ni, work functions were 0.25 to 1.0 eV too low, and Fe's mean surface energy matched measurement; other magnets' are untested."}, "notes": ["The slab was started in the crystal's magnetic order, and no other was tried at the face.", "The surface stress is rough: in our test on one face of a metal, it went from 0.8 to 1.9 N/m with the mesh and the thickness.", "The moments are sizes, for each element's outermost atoms, however deep those lie. Each is within a sphere whose radius is about 0.4 of its atom's shortest bond, so a change in that bond at the face changes the value by that alone.", "The cut leaves half of one plane on each side, and a face that ends in a whole plane can have very different values.", "The cut breaks 12.0 Ni–F (1.87 to 1.93 Å) bonds per nm², for the two new faces together.", "The slab's atoms weren't shaken in DFT, so any distortion that orders the orbitals at the face may have been missed. In our tests with a U on six faces whose ions have a choice of orbitals, shaking lowered two surface energies, by 12 and 23%.", "The slab is bare and stoichiometric. A learned potential (PET-OMat) chose its cut and starting positions, from which r²SCAN relaxed it. A reconstruction may have been missed, and no other thickness was tried.", "The remaining notes are on the crystal's structure and ground state.", "Without a U, r²SCAN can turn an insulating oxide or halide with moments into a metal.", "r²SCAN can give a metal moments that are too large, or that the real one lacks, and can choose the wrong order."], "caution": "Some of these results are doubtful; see the notes after them.", "structure": {"cell": {"a": 3.703, "b": 4.755, "c": 5.089, "alpha": 92.25, "beta": 103.58, "gamma": 108.43}, "sites": [["Cu", "1a", 0, 0, 0], ["Ni", "1g", 0, 0.5, 0.5], ["F", "1h", 0.5, 0.5, 0.5], ["F", "2i", 0.0926, 0.8406, 0.319], ["F", "2i", 0.2152, 0.7522, 0.8454]], "relaxed_in": "r²SCAN", "starting_structure": "a calculated one, made by putting other elements into a structure from the Materials Project or the Crystallography Open Database and relaxing it with the learned potential PET-OMat", "slab": {"atoms": 42, "thickness_A": 14.7, "surface_cell": {"a": 3.7, "b": 9.05, "gamma": 85.6}}}, "values": {"surface_energy_J_per_m2": 0.89, "work_function_eV": 7.12, "tensile_surface_stress_averaged_over_directions_N_per_m": 0.6, "outer_atoms_move_out_from_slab_middle_A": {"F": 0.26, "Ni": -0.2}, "moment_within_spheres_of_topmost_atoms_μB": {"Ni": 1.65, "Cu": 0.16}, "their_moment_within_spheres_in_the_crystal_μB": {"Ni": 1.2, "Cu": 0.54}}, "ground_state": {"method": "r²SCAN", "program": "dft", "energy_above_hull_meV_per_atom": 51, "magnetic_order": "ferromagnetic"}, "notes_on_the_results": {"notes": ["In r²SCAN+U (U = 2.4 eV on Ni) the crystal has a gap of 0.11 eV. Here it's relaxed and cut without the U, which our slabs keep only for closed shells, or for magnets with a clear gap. The slab's d or f electrons may still have settled in other orbitals than the crystal's, which isn't checked directly."]}, "run_times": {"this_property": ["The learned potential PET-OMat, first guess at the structure, which DFT may not use (7 atoms): 9 s on 4 vCPUs (AMD EPYC).", "The learned potential PET-OMat, screening and relaxations of candidate slabs, 4 runs (at most 96 atoms): from 33 s (1 face) to 7.0 min (15 faces) on 16 vCPUs (AMD EPYC), summing to 11 min.", "r²SCAN relaxation in a fixed cell, 4 runs (spin-polarised, cell with vacuum): from 71 s (21 atoms, 60 k-points, 7 steps) to 4.2 min (56 atoms, 32 k-points, 8 steps) on 16 vCPUs (AMD EPYC), summing to 9.7 min.", "r²SCAN single point, 8 runs (spin-polarised): from 44 s (7 atoms, 2,640 k-points) to 3.9 min (56 atoms, 66 k-points, cell with vacuum) on 16 vCPUs (AMD EPYC), summing to 16 min.", "Together these used 9.9 vCPU-hours.", "These runs were for 4 cuts of its faces together."]}}